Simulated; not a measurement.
{"formula": "Zr2CoAl3", "space_group": "R-3m", "property": "magnetic moments under pressure", "method": {"name": "r²SCAN, from cells of slightly less and more volume with the shape and atoms relaxed, at 0 K", "program": "dft", "known_error": "In our tests of r²SCAN on three strongly magnetic metals, the net moment's fall with pressure was within 12% of the measured one in two of them, but three times too small in YFe₂, and in 29 crystals whose d ln m/d ln V was 1 or more, another meta-GGA found no magnetic order in half, and typically differed by a factor of two in the rest."}, "notes": ["The remaining notes are on the crystal's structure and ground state.", "r²SCAN puts the magnetic metals Cr, Fe and Co too low in energy beside many of their compounds, so one that has been made can seem unstable, most of all where that element is among its competing phases.", "A non-collinear magnetic order, of which none was calculated, may be lower.", "r²SCAN can give a metal moments that are too large, or that the real one lacks, and can choose the wrong order."], "structure": {"cell": {"a": 5.247, "c": 12.611}, "sites": [["Zr", "6c", 0, 0, 0.3733], ["Co", "3a", 0, 0, 0], ["Al", "9d", 0.5, 0, 0.5]], "relaxed_in": "r²SCAN", "starting_structure": "a calculated one from the Materials Project"}, "values": {"log_moment_slope_with_log_volume": 1.39, "hydrostatic_bulk_modulus_GPa": 125}, "ground_state": {"method": "r²SCAN", "program": "dft", "energy_above_hull_meV_per_atom": 16, "magnetic_order": "antiferromagnetic"}, "notes_on_the_results": {"notes": ["With 2% less and more volume (steps of 0.02 in ln V), and the shape and atoms relaxed, in the same magnetic order, the pressure changes by +2.59 and −2.40 GPa, which is a bulk modulus of 125 GPa. Each 1% of volume changes a by 0.33% and c by 0.34%.", "The integral of the spin density's size, which is 0.34 μB per atom, changes by −2.93% when squeezed and by +2.61% when stretched, so d ln m/d ln V is 1.39.", "The remaining notes are on the crystal's structure and ground state.", "Another structure of this formula, one from Alexandria in space group P6_3/mmc, lies 12 meV per atom below the crystal."]}, "run_times": {"this_property": ["r²SCAN relaxation in a fixed cell, 7 runs (12 atoms, 500 k-points, spin-polarised): from 15 s (2 steps) to 42 s (3 steps) on 16 vCPUs, summing to 3.1 min."]}}